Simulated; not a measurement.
{"formula": "Ca2MgN2", "space_group": "P2_1/c", "property": "elastic stiffness", "method": {"name": "r²SCAN, from the stresses under strains of about 1% with the atoms relaxed, at 0 K", "program": "dft", "known_error": "In our tests of r²SCAN on semiconductors and insulators without moments, the bulk modulus was typically 6% from the measured one (167 crystals), and the shear modulus 4%, mostly too high (57)."}, "notes": ["The constants are the independent ones, in Voigt's notation, with x along a and y in the plane of a and b.", "The first three moduli are a polycrystal's, as Hill's means of Reuss's and Voigt's bounds, and they give the sound speeds and the Debye temperature. The hydrostatic bulk modulus is a single crystal's, in the limit of zero pressure. The minimum conductivity is Cahill's estimate of what vibrations alone would carry in the same solid fully disordered, at high temperature, and isn't the crystal's.", "An elastically stable crystal can still have unstable vibrations.", "The remaining notes are on the crystal's structure and ground state.", "The gap in r²SCAN is typically 20 to 30% too narrow, by our tests."], "caution": "Some of these results are doubtful; see the notes after them.", "values": {"bulk_modulus_GPa": 63.3, "shear_modulus_GPa": 42.0, "young_modulus_GPa": 103, "poisson_ratio": 0.23, "elastically_stable": true, "elastic_constants_GPa": {"C11": 103, "C12": 32.2, "C13": 42.6, "C22": 150, "C23": 60.5, "C33": 141, "C44": 67.5, "C55": 44.4, "C66": 49.6, "C15": 24.8, "C25": 42.2, "C35": 7.4, "C46": 34.1}, "density_g_per_cm3": 2.81, "hydrostatic_bulk_modulus_GPa": 52.8, "bulk_modulus_bounds_GPa": [52.8, 73.8], "shear_modulus_bounds_GPa": [34.6, 49.5], "universal_anisotropy_index": 2.6, "bulk_over_shear_modulus": 1.51, "young_moduli_along_x_y_z_GPa": [78.2, 88.6, 100], "linear_compressibilities_along_x_y_z_per_TPa": [9.8, 7.59, 1.55], "longitudinal_sound_speed_km_per_s": 6.52, "transverse_sound_speed_km_per_s": 3.87, "mean_sound_speed_km_per_s": 4.29, "debye_temperature_K": 510, "minimum_lattice_thermal_conductivity_W_per_m_K": 1.3}, "structure": {"cell": {"a": 6.273, "b": 8.143, "c": 6.187, "beta": 97.3}, "sites": [["Ca", "4e", 0.0682, 0.1326, 0.1973], ["Ca", "4e", 0.3343, 0.6326, 0.9464], ["Mg", "4e", 0.3732, 0.1132, 0.8865], ["N", "4e", 0.2715, 0.5938, 0.558], ["N", "4e", 0.2793, 0.1577, 0.5504]], "relaxed_in": "r²SCAN", "starting_structure": "a calculated one from the Materials Project"}, "ground_state": {"method": "r²SCAN", "program": "dft", "energy_above_hull_meV_per_atom": 61, "magnetic_order": "none"}, "notes_on_the_results": {"notes": ["The crystal is so anisotropic that its polycrystal's moduli are only a rough guide."]}, "run_times": {"this_property": ["r²SCAN relaxation in a fixed cell for the elastic constants, 9 runs (20 atoms, 60 k-points): from 24 s (4 steps) to 76 s (5 steps) on 4 vCPUs, summing to 6.5 min."]}}